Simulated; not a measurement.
{"formula": "LaYInAl", "space_group": "P4mm", "property": "optical response and colour of a metal", "method": {"name": "r²SCAN", "program": "dft", "known_error": "In our tests on 21 metals, its reflectance near 633 nm missed the measured one by 4 percentage points in the median, but by 19 to 28 in copper, TiN and AuAl₂, and in an earlier test by 38 in VN."}, "notes": ["The spectrum is that of independent particles, without local fields or spin–orbit coupling. The free electrons' damping isn't calculated, but taken as 0.1 eV. The transitions between bands are smeared by 0.1 eV, and their lifetimes, which would smooth peaks and dips, are left out.", "A reflectance is a flat surface's at normal incidence, and the colour is that of its mirror reflection in daylight. They and ε are means over polarisations. The film is free-standing and has that mean ε, and the sunlight is AM1.5G. The sphere is far smaller than the wavelength, and a value for a range is a mean over photon energy.", "r²SCAN misplaces the f levels of La, so the transitions from or to them are unreliable.", "The lowest plasmon is taken as the first energy at which ε₁ rises through zero with an ε₂ under 2, or under 5 if that zero is sharp. The strongest peak of energy loss can lie far higher. Over 8 eV ε₁ often grazes zero, so the plasmon can be many eV wide, and another zero could have counted. Its energy hasn't been tested against measurement."], "values": {"unscreened_plasma_energy_of_free_electrons_eV": 3.55, "least_unscreened_plasma_energy_over_polarisations_eV": 3.15, "polarisation_of_plasmon_and_onset": "across c", "lowest_plasmon_eV": 12.27, "interband_onset_eV": null, "reflectance_percent": {"450 nm": 61, "550 nm": 61, "633 nm": 62, "650 nm": 62}, "permittivity_at_633_nm": {"ε1": -4.9, "ε2": 27}, "interband_ε2": {"0.5 eV": 12, "0.75 eV": 24, "1 eV": 39, "1.25 eV": 42, "1.5 eV": 37, "2 eV": 26, "3 eV": 11, "5 eV": 4.4}, "plasmonic_quality_−ε1/ε2_at_633_nm": 0.18, "colour_CIELAB": {"L*": 83, "a*": 0, "b*": 1, "C*": 1}, "sunlight_absorbed_by_an_opaque_piece_percent": 39, "daylight_through_a_10_nm_film_percent": 19, "width_of_hyperbolic_range_eV": 0.0, "absorption_of_a_small_sphere_in_water_um2_per_um3": {"400 to 700 nm": 15, "700 to 1350 nm": 3.6}, "mean_interband_ε2_from_800_to_2500_nm": 33}, "structure": {"cell": {"a": 3.771, "c": 7.626}, "sites": [["La", "1a", 0, 0, 0], ["Y", "1a", 0, 0, 0.4811], ["In", "1b", 0.5, 0.5, 0.7164], ["Al", "1b", 0.5, 0.5, 0.2617]], "relaxed_in": "r²SCAN", "starting_structure": "a calculated one from the Alexandria database"}, "ground_state": {"method": "r²SCAN", "program": "dft", "energy_above_hull_meV_per_atom": 65, "magnetic_order": "none"}, "notes_on_the_results": {"notes": ["The free electrons' plasma energy is 3.55 eV (3.7 across c and 3.2 along c). The plasmon is given for light polarised across c, where the crystal conducts best. That polarisation's ε₁ first rises through zero at 0.54 eV, but with an ε₂ of 24 that is too damped to count as a plasmon. The lowest zero that is sharp, or has little loss, is the plasmon at 12.27 eV.", "Up to 8 eV, the mean ε₂ of the transitions between bands has local peaks of 44 at 1.2 eV and 7.3 at 6.2 eV. For light polarised across c, the ε₂ of the transitions between bands is already over 1 at 0.3 eV, the lowest energy that is looked at, so no onset is given. A clear window, in which it stays under 1 just above the plasmon, is looked for only where the plasmon lies under 5 eV.", "Between 0.5 and 5 eV, a small sphere of it in water absorbs with its most prominent peak at 4.98 eV, where its cross-section for each volume is 107 μm² per μm³ and ε is −1.8 + 3.8i for the polarisation that absorbs most. The sphere's plasmon needs ε₁ near −3.5 and a small ε₂.", "From 0.46 eV to 0.54 eV, ε₁ is negative for one polarisation and positive for another. But to count as hyperbolic it has to be larger in size than ε₂ in both, and no such range is 0.05 eV wide. Within that stretch it comes nearest at 0.49 eV, where ε is −9.8 + 24i across c and 6.9 + 17i along c."]}, "run_times": {"this_property": ["r²SCAN single point with independent-particle optics (4 atoms, 512 k-points, 69 bands, k·p interpolation between the k-points): 43 s on 4 vCPUs (AMD EPYC)."]}}